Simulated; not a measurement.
{"formula": "KYb(NH2)4", "space_group": "C2/c", "property": "band gap", "method": {"name": "HSE06, without phonons or spin–orbit coupling", "program": "dft", "known_error": "We have no test on such magnets, and in our tests on 44 magnetic insulators of 3d metals HSE06 missed the measured gap by 0.7 eV on average."}, "notes": ["The least direct gap is taken within one spin.", "HSE06's band edges were sought on its k-mesh, at points where the ground state's bands lie at or near their edges, and where its own levels pointed to a narrower gap. So a place that symmetry doesn't fix is usually taken from those bands, and is only rough.", "Spin–orbit coupling, which is left out, splits a partly filled f shell, and may change this gap markedly.", "Coordinates of k are in the reciprocal axes of the conventional cell.", "The remaining notes are on the crystal's structure and ground state.", "r²SCAN binds trivalent Yb too weakly, by about 0.6 eV for each Yb atom beyond its usual error, and divalent YbCl₂ by 0.4, in our tests against measurement. It also puts Yb's filled 4f levels too high, which narrows the gap of a compound of divalent Yb or closes it.", "r²SCAN can choose the wrong magnetic order, or give one to a crystal that really has none."], "caution": "The crystal's structure or ground state is in some doubt; see the notes after the results.", "structure": {"cell": {"a": 7.194, "b": 16.335, "c": 5.903, "beta": 120.28}, "sites": [["K", "4e", 0, 0.1941, 0.25], ["Yb", "4e", 0, 0.4358, 0.25], ["N", "8f", 0.2137, 0.4562, 0.708], ["N", "8f", 0.2101, 0.3368, 0.2071], ["H", "8f", 0.1435, 0.3094, 0.0272], ["H", "8f", 0.1339, 0.0212, 0.2079], ["H", "8f", 0.1444, 0.1441, 0.7628], ["H", "8f", 0.2151, 0.4176, 0.8449]], "relaxed_in": "r²SCAN", "starting_structure": "a guess, made by putting other elements into another crystal's structure, and relaxing or resizing it with learned potentials"}, "values": {"band_gap_eV": 4.02, "gap_type": "between opposite spins", "valence_top_at": "near k = (0.33, 0, 0)", "conduction_bottom_at": "zone-boundary point k = (0, 1, 0)", "least_direct_gap_eV": 4.11, "least_direct_gap_at": "zone-boundary point k = (0, 1, 0)", "band_gap_with_spin_orbit_eV": null}, "ground_state": {"method": "r²SCAN", "program": "dft", "energy_above_hull_meV_per_atom": 0, "band_gap_eV": 0.79, "band_gap_with_spin_orbit_eV": 0.64, "magnetic_order": "ferromagnetic", "kind_of_order_is_decided_in_this_method": false}, "notes_on_the_results": {"notes": ["The valence top is in the majority spin, and the conduction bottom in the other.", "HSE06 with spin–orbit coupling isn't set up here for magnets. The change that the coupling makes in r²SCAN would leave a gap of 3.88 eV, but what it does to this partly filled shell there needn't hold in HSE06.", "The remaining notes are on the crystal's structure and ground state.", "The magnetic order is undecided, since the lowest states are too close to rank with confidence."]}, "run_times": {"this_property": ["HSE06 single point with band energies (28 atoms, 24 k-points, bands at 3 k-points, spin-polarised): 11 min on 16 vCPUs (Intel Xeon)."]}}